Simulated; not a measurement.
{"formula": "NaLiB2N2H10", "space_group": "P-1", "property": "point defect", "of": {"defect": "C on N's site", "site": ["N", "2i", 0.4883, 0.2214, 0.1163]}, "method": {"name": "DD-RSH-CAM supercell at one k-point, with the atoms held where r²SCAN left them after a search in PBEsol, and corrected for its size", "program": "VASP 6.6.1, with our DFT code for the band gap and the permittivities, and pydefect 0.10.1 for the correction", "known_error": "Four deep acceptors' levels were 0.4 to 1.2 eV deeper than measured."}, "notes": ["Only the nearest neighbours are listed, so longer bonds may be left out.", "The remaining notes are on the crystal's structure and ground state.", "The gap in r²SCAN is typically 20 to 30% too narrow, by our tests."], "caution": "The crystal's structure or ground state is in some doubt; see the notes after the results.", "structure": {"cell": {"a": 5.056, "b": 7.147, "c": 8.777, "alpha": 102.55, "beta": 101.36, "gamma": 109.6}, "sites": [["Na", "2i", 0.1476, 0.268, 0.4813], ["Li", "2i", 0.4907, 0.061, 0.8697], ["B", "2i", -0.0366, 0.8717, 0.2478], ["B", "2i", 0.3551, 0.6894, 0.6967], ["N", "2i", 0.1078, 0.7573, 0.1429], ["N", "2i", 0.4883, 0.2214, 0.1163], ["H", "2i", 0.0452, 0.9756, 0.7941], ["H", "2i", -0.0232, 0.6825, 0.0262], ["H", "2i", 0.0974, 0.5725, 0.6704], ["H", "2i", 0.1159, 0.9365, 0.3904], ["H", "2i", 0.1325, 0.6419, 0.1868], ["H", "2i", 0.2677, 0.1704, 0.0979], ["H", "2i", 0.2911, 0.2366, 0.7577], ["H", "2i", 0.3625, 0.8316, 0.6373], ["H", "2i", 0.4738, 0.5898, 0.6231], ["H", "2i", 0.5394, 0.341, 0.0678]], "relaxed_in": "r²SCAN", "starting_structure": "a calculated one from the Open Quantum Materials Database"}, "values": {"host_band_gap_eV": 8.18, "stable_charges": [1, 0, -1], "transition_levels": [{"charges": "+1/0", "above_valence_band_eV": 5.15, "below_conduction_band_eV": 3.03}, {"charges": "0/-1", "above_valence_band_eV": 5.52, "below_conduction_band_eV": 2.66}]}, "ground_state": {"method": "r²SCAN", "program": "our DFT code", "energy_above_hull_meV_per_atom": 34, "magnetic_order": "none"}, "notes_on_the_results": {"notes": ["Charges from +1 to −1 were calculated, in a supercell of 128 atoms whose images lie 10.0 Å apart. There, at one mean-value k-point, away from Γ, VASP relaxed ten defect structures with PBEsol, and then, with r²SCAN, the best at each charge that the defect held. A relaxation stops, often at its first step in the second functional, once it is predicted to gain under 4 meV more in the first or 8 meV in the second, and that gain is counted. One that runs out of steps may have up to 50 meV left. The size correction (after Kumagai and Oba) uses a static permittivity of 3.9 to 5.5 by axis. Of two sites it is on the one that is lowest at a charge of −1, by 0.24 eV in PBEsol. Its other charges were started only there, and on another site its levels may differ.", "VASP then ran DD-RSH-CAM on three of the defect's structures and on the perfect cell, with the atoms held. Those are the states that were stable in r²SCAN or might become so, and the hybrid hasn't tested any other charge. The valence-band top is the perfect cell's highest level, moved by r²SCAN's step from its k-point to the true top, and the gap of 8.2 eV is DD-RSH-CAM's by our DFT code. DD-RSH-CAM's share of exact exchange falls from 100% at short range to 42% at long range, which is the inverse of the crystal's electronic permittivity, and is half way between at 0.4 Å.", "As the Fermi level rises through the gap, the defect's charge goes from +1 to 0, then −1. (+1/0) lies 5.15 eV above the valence-band top and 3.03 eV below the conduction-band bottom. (0/−1) lies 5.52 eV above the valence-band top and 2.66 eV below the conduction-band bottom.", "Counting from the valence-band top, the study from r²SCAN's energies, in HSE06's gap of 5.6 eV, has (+1/0) at 3.23 eV; (0/−1) at 3.75 eV. That puts (+1/0) 2.33 eV and (0/−1) 1.81 eV below HSE06's conduction-band bottom.", "At a charge of −1, it has 2 H at 1.11 Å, where N had 2 H at 1.02 Å, and lies 0.3 Å off the site. At a charge of 0, with one unpaired electron and 74% of the atoms' spin on one C, it has 2 H at 1.09 Å, where N had 2 H at 1.02 Å, and lies 0.3 Å off the site. At a charge of +1, it has 3 H at 1.10 Å, where N had 2 H at 1.02 Å, and lies 0.4 Å off the site, and 2 H atoms have moved 1.2 to 1.4 Å off their sites.", "The remaining notes are on the crystal's structure and ground state.", "Learned potentials relaxed some other structures of this formula and put them higher, and DFT didn't calculate them, so one may still be lower."]}, "run_times": {"this_property": ["Our DFT code, r²SCAN DFPT permittivity and Born charges with their ground state (32 atoms, 48 k-points, further k-points of its own for the field's response): 14 s on 16 vCPUs (AMD EPYC).", "Our DFT code, RPA@r²SCAN dielectric matrix at one q-point with its ground state (32 atoms, 4 k-points, 1,163 empty bands, 150 eV screening cutoff): 80 s on 16 vCPUs (Intel Xeon).", "Our DFT code, DD-RSH-CAM single point (32 atoms, 24 k-points): 85 s on 16 vCPUs (Intel Xeon).", "Our DFT code, DD-RSH-CAM's screened stand-in single point with band energies (32 atoms, 24 k-points, bands at 1 k-point): 43 s on 16 vCPUs (AMD EPYC).", "Our DFT code, r²SCAN single point (32 atoms, 48 k-points): 3 s on 16 vCPUs (AMD EPYC).", "Our DFT code, HSE06 single point with band energies (32 atoms, 24 k-points, bands at 1 k-point): 50 s on 16 vCPUs (Intel Xeon).", "Our DFT code, r²SCAN single point with band energies (32 atoms, 72 k-points, bands at 4 k-points): 7 s on 16 vCPUs (Intel Xeon).", "Our DFT code, r²SCAN DFPT Γ-point phonons, permittivity and Born charges with their ground state (32 atoms, 48 k-points, further k-points of its own for the field's response): 49 s on 16 vCPUs (AMD EPYC).", "pydefect, finite-size charge corrections, 11 runs: 2 to 3 s each on 4 vCPUs, summing to 24 s.", "Its runs, timed or not, include those on the perfect crystal, and the semilocal search for the defect's structures."]}}